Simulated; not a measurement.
{"formula": "Cr0.25Zr0.75B2", "space_group": "P6/mmm", "property": "random alloy", "of": {"alloy": "Cr1-xZrxB2", "x": 0.75}, "method": {"name": "r²SCAN on a special quasirandom cell of 60 atoms, at 0 K and without the entropy of mixing", "program": "The DFT code, and icet 4.0 for the arrangement", "known_error": "We have no test on such alloys, and in our tests on eight alloys of two metals, the mixing energy missed the measured or fitted one by 17 meV per atom on average, and by 48 in Cu–Au."}, "notes": ["In our tests on metals, r²SCAN made strong magnets' moments 14% too large on average, and gave moments to many that have no magnetic order, which can also shift a mixing energy.", "The distances are means over each shared site's 12 nearest atoms.", "r²SCAN puts the magnetic metals Cr, Fe and Co too low in energy beside many of their compounds, so one that has been made can seem unstable, most of all where that element is among its competing phases. In our tests, the formation energies of CoSb, Co₂P, Zr₂Co, HfCo₂, FeGe, FeSi and Cr₃Si lay about 0.1 to 0.2 eV per atom above measured ones, but those of Pt's alloys with Cr or Fe (CrPt₃, FePt, FePt₃ and Fe₃Pt) lay about as far below."], "structure": {"cell": {"a": 3.125, "c": 3.481}, "sites": [[{"Cr": 0.25, "Zr": 0.75}, "1a", 0, 0, 0], ["B", "2d", "1/3", "2/3", 0.5]], "relaxed_in": "r²SCAN", "starting_structure": "one between the relaxed CrB2 and ZrB2, both begun in the structure of CrB2, which is a measured one from the Crystallography Open Database"}, "values": {"mixing_energy_meV_per_atom": 77.2, "interaction_parameter_eV_per_shared_site": 1.236, "formation_energy_eV_per_atom": -0.808, "net_spin_moment_μB_per_atom": null, "mean_sizes_of_spin_moments_in_atomic_spheres_μB": {"Cr": 2.42}, "density_g_per_cm3": 5.81, "volume_Å3_per_atom": 9.81, "volume_above_vegards_law_percent": 1.9, "mean_nearest_neighbour_distances_Å": {"Cr–B": 2.48, "Zr–B": 2.52}}, "ground_state": {"method": "r²SCAN", "program": "dft", "energy_above_hull_meV_per_atom": 83}, "notes_on_the_results": {"notes": ["Among measured and predicted phases the hull is of ZrB2 (P6/mmm) and ZrCrB4 (Pbam), and lies 6 meV per atom below the end members in this structure, from which the mixing energy is taken.", "The mixing energy takes the end members on the cell's own k-points, and would be 77.2 meV per atom with them on their usual meshes. In our tests on small cells of metals, the k-points left errors of up to 4 meV per atom in the mixing energy.", "The cell's spins were started in the antiferromagnetic order that was found for CrB2. No other start was tried, so a lower state may exist, and a real alloy's spins may be disordered. The mixing energy is taken from each end member's own lowest state, which for ZrB2 has no moments.", "The cell's net moment of 0.03 μB per atom doesn't count as a value, since it depends on how this one arrangement shares the atoms between the two directions of spin.", "The structure is the supercell's average, in CrB2's symmetry, and the atoms lie up to 0.07 Å from its sites. A learned potential took the relaxation's first steps, and DFT finished it.", "The formation energy is relative to antiferromagnetic bcc Cr, ω-Zr (lower in r²SCAN than its usual form) and α-rhombohedral B."]}, "run_times": {"this_property": ["r²SCAN single point, 20 runs: from 3 s (3 atoms, 8×8×8 k-mesh, spin-polarised) to 13 s (6 atoms, 1,848 k-points, spin-polarised) on 4 vCPUs (AMD EPYC), summing to 2.3 min.", "r²SCAN single point, 3 runs (12 atoms, spin-polarised, light settings): from 5 s to 6 s (both of those: 768 k-points) on 16 vCPUs (AMD EPYC), summing to 17 s.", "r²SCAN relaxation (3 atoms, 1,911 k-points, spin-polarised, 7 steps): 7 s on 4 vCPUs (AMD EPYC).", "r²SCAN relaxation, 3 runs (spin-polarised): from 6 s (6 atoms, 792 k-points, 7 steps) to 8 s (3 atoms, 22×22×22 k-mesh, 6 steps) on 16 vCPUs (AMD EPYC), summing to 21 s.", "r²SCAN single point with band energies (6 atoms, 1,848 k-points, bands at 670 k-points, spin-polarised): 8 s on 16 vCPUs (Intel Xeon).", "The learned potential PET-MAD, first guess at the structure, which DFT may not use (3 atoms): 21 s on 4 vCPUs (Intel Xeon).", "r²SCAN single point, 5 runs (3 atoms): from 3 s (7×7×7 k-mesh, spin-polarised) to 31 s (3,600 k-points) on 4 vCPUs, summing to 46 s.", "r²SCAN single point, 2 runs (spin-polarised): 19 s (6 atoms, 1,800 k-points) and 3.5 min (60 atoms, 180 k-points) on 16 vCPUs (AMD EPYC).", "r²SCAN relaxation, 2 runs (3 atoms, 5 steps): 6 s (1,584 k-points) and 14 s (8,379 k-points) on 4 vCPUs (Intel Xeon).", "r²SCAN relaxation (60 atoms, 80 k-points, spin-polarised, 5 steps): 4.4 min on 16 vCPUs (AMD EPYC).", "r²SCAN single point with band energies (3 atoms, 1,584 k-points, bands at 500 k-points): 7 s on 4 vCPUs (AMD EPYC).", "The learned potential PET-OMat, relaxations of the shaken end members, with the choice of their supercell (60 atoms): 16 s on 4 vCPUs (Intel Xeon).", "icet and the learned potential PET-OMat, search for a special quasirandom structure, and its relaxation to start DFT from (60 atoms): 28 s on 4 vCPUs (AMD EPYC).", "Together these used 2.7 vCPU-hours.", "Its runs, timed or not, include those on its pure end members."]}}